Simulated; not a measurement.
{"series": "P on O's site in β-Ga2O3, at each charge, as a scatterer of heat", "what_changes": "the charge", "about": "These values are gathered from the members' own records, and the series may have further members that aren't given here. A pair of members is compared in the methods that have both. The methods disagree on it if two put it in opposite orders, each by more than any stated margin, and it's otherwise too close to tell if one is within that margin. Signs are counted likewise. A percentage is null where the mean size is within the margin. Agreement between methods doesn't show that they're right.", "quantities": [{"quantity": "the thermal resistivity that 1e20 defects per cm³ add at 300 K, in m K/kW", "methods_and_checks": ["Each value is from VASP's force constants in that method, our T-matrix for one defect, and phono3py's Boltzmann equation, with our own sum over the three lowest branches. HSE06 and PBEsol take part of their force constants from r²SCAN, so the three aren't independent. Scattering by free carriers is left out, and for dopants that give them the measured added resistivity is typically four times r²SCAN's. For other impurities r²SCAN's is typically off by a factor of 1.6, either way. Both missed our pass mark of 1.5. Defects nearly always lower the conductivity, so the tally of signs says little here."], "members": [{"member": "a charge of +1", "note": "It's at 4i (0.4963, 0, 0.7561). In r²SCAN the guest has moved 0.6 Å off the site of the O that it replaces, so it isn't a plain substitution.", "r²SCAN": 12.9, "HSE06": 13.2, "PBEsol": 14.1}, {"member": "a charge of −1", "note": "It's at 4i (0.4963, 0, 0.7561). In r²SCAN the guest has moved 0.6 Å off the site of the O that it replaces, so it isn't a plain substitution.", "r²SCAN": 15.7, "HSE06": 15.8, "PBEsol": 15.9}], "agreement": {"all methods": {"on_each_member's_sign": {"agree": 2, "disagree": 0}, "on_each_pair's_order": {"agree": 1, "disagree": 0}}, "HSE06 against r²SCAN": {"on_each_member's_sign": {"agree": 2, "disagree": 0}, "on_each_pair's_order": {"agree": 1, "disagree": 0}, "mean_difference": 0.2, "mean_absolute_difference_as_percent_of_the_mean_size": 1.4, "mean_absolute_difference_in_changes_between_members_as_percent_of_their_mean_size": 7.1}, "PBEsol against r²SCAN": {"on_each_member's_sign": {"agree": 2, "disagree": 0}, "on_each_pair's_order": {"agree": 1, "disagree": 0}, "mean_difference": 0.7, "mean_absolute_difference_as_percent_of_the_mean_size": 4.9, "mean_absolute_difference_in_changes_between_members_as_percent_of_their_mean_size": 35.7}}}, {"quantity": "the fall in the conductivity, as a mean over directions, at 300 K with 1e20 defects per cm³, in per cent", "methods_and_checks": ["Each value is from VASP's force constants in that method, our T-matrix for one defect, and phono3py's Boltzmann equation, with our own sum over the three lowest branches. HSE06 and PBEsol take part of their force constants from r²SCAN, so the three aren't independent. Scattering by free carriers is left out, and for dopants that give them the measured added resistivity is typically four times r²SCAN's. For other impurities r²SCAN's is typically off by a factor of 1.6, either way. Both missed our pass mark of 1.5. Defects nearly always lower the conductivity, so the tally of signs says little here."], "members": [{"member": "a charge of +1", "note": "It's at 4i (0.4963, 0, 0.7561). In r²SCAN the guest has moved 0.6 Å off the site of the O that it replaces, so it isn't a plain substitution.", "r²SCAN": 19.8, "HSE06": 17.8, "PBEsol": 19.5}, {"member": "a charge of −1", "note": "It's at 4i (0.4963, 0, 0.7561). In r²SCAN the guest has moved 0.6 Å off the site of the O that it replaces, so it isn't a plain substitution.", "r²SCAN": 23.0, "HSE06": 20.6, "PBEsol": 21.5}], "agreement": {"margin": 1.0, "all methods": {"on_each_member's_sign": {"agree": 2, "disagree": 0}, "on_each_pair's_order": {"agree": 1, "disagree": 0}}, "HSE06 against r²SCAN": {"on_each_member's_sign": {"agree": 2, "disagree": 0}, "on_each_pair's_order": {"agree": 1, "disagree": 0}, "mean_difference": -2.2, "mean_absolute_difference_as_percent_of_the_mean_size": 10.3, "mean_absolute_difference_in_changes_between_members_as_percent_of_their_mean_size": 12.5}, "PBEsol against r²SCAN": {"on_each_member's_sign": {"agree": 2, "disagree": 0}, "on_each_pair's_order": {"agree": 1, "disagree": 0}, "mean_difference": -0.9, "mean_absolute_difference_as_percent_of_the_mean_size": 4.2, "mean_absolute_difference_in_changes_between_members_as_percent_of_their_mean_size": 37.5}}}, {"quantity": "the guest's mean stiffness against being moved alone, as a change in per cent from that of the atom that it replaces", "methods_and_checks": ["Each value is from VASP's force constants in that method, our T-matrix for one defect, and phono3py's Boltzmann equation, with our own sum over the three lowest branches. HSE06 and PBEsol take part of their force constants from r²SCAN, so the three aren't independent. Scattering by free carriers is left out, and for dopants that give them the measured added resistivity is typically four times r²SCAN's. For other impurities r²SCAN's is typically off by a factor of 1.6, either way. Both missed our pass mark of 1.5."], "members": [{"member": "a charge of +1", "note": "It's at 4i (0.4963, 0, 0.7561). In r²SCAN the guest has moved 0.6 Å off the site of the O that it replaces, so it isn't a plain substitution.", "r²SCAN": 36.0, "HSE06": 41.0, "PBEsol": 38.0}, {"member": "a charge of −1", "note": "It's at 4i (0.4963, 0, 0.7561). In r²SCAN the guest has moved 0.6 Å off the site of the O that it replaces, so it isn't a plain substitution.", "r²SCAN": 12.0, "HSE06": 12.0, "PBEsol": 11.0}], "agreement": {"margin": 2.0, "all methods": {"on_each_member's_sign": {"agree": 2, "disagree": 0}, "on_each_pair's_order": {"agree": 1, "disagree": 0}}, "HSE06 against r²SCAN": {"on_each_member's_sign": {"agree": 2, "disagree": 0}, "on_each_pair's_order": {"agree": 1, "disagree": 0}, "mean_difference": 2.5, "mean_absolute_difference_as_percent_of_the_mean_size": 10.4, "mean_absolute_difference_in_changes_between_members_as_percent_of_their_mean_size": 20.8}, "PBEsol against r²SCAN": {"on_each_member's_sign": {"agree": 2, "disagree": 0}, "on_each_pair's_order": {"agree": 1, "disagree": 0}, "mean_difference": 0.5, "mean_absolute_difference_as_percent_of_the_mean_size": 6.2, "mean_absolute_difference_in_changes_between_members_as_percent_of_their_mean_size": 12.5}}}]}